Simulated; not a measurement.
{"formula": "Y4GeO8", "space_group": "Pnma", "property": "surface energy and band edges", "of": {"face": "(1 1 0)", "termination": "O, with YO at 0.82 Å, O at 1.18 Å and 2 O at 1.45 Å beneath it as cut"}, "method": {"name": "r²SCAN on a slab, with HSE06 for the band edges that are marked so", "program": "dft", "known_error": "In our tests on ten faces, ionisation energies were on average 0.4 eV off in HSE06 and 0.8 in r²SCAN, and up to 1.1 and 1.7 too low (MgO), and seven faces' affinities 0.3 and 0.4 eV off on average, and up to 0.9 and 1.2; the surface energy is untested."}, "notes": ["The band edges are the crystal's own, and leave out the face's states in the gap.", "The cut isn't flat, but goes round some atoms.", "The cut breaks 16.9 Y–O (2.23 to 2.99 Å) and 1.9 Ge–O (1.77 Å) bonds per nm², for the two new faces together.", "The slab is bare and stoichiometric. A learned potential (PET-OMat) chose its cut and starting positions, from which r²SCAN relaxed it, with its middle held. A reconstruction may have been missed.", "The remaining notes are on the crystal's structure and ground state.", "The gap in r²SCAN is typically 20 to 30% too narrow, by our tests."], "caution": "Some of these results are doubtful; see the notes after them.", "values": {"surface_energy_J_per_m2": 1.63, "ionisation_energy_eV": 6.21, "electron_affinity_eV": 2.21, "ionisation_energy_hse06_eV": 6.92, "electron_affinity_hse06_eV": 1.91, "gap_at_face_eV": 1.7, "filled_surface_states_above_valence_top_eV": 1.06, "empty_surface_states_below_conduction_bottom_eV": 1.24, "tensile_surface_stress_averaged_over_directions_N_per_m": 0.2, "outer_atoms_move_out_from_slab_middle_A": {"O": -0.05}}, "structure": {"cell": {"a": 18.201, "b": 7.098, "c": 5.438}, "sites": [["Y", "4c", 0.0202, 0.25, 0.0251], ["Y", "4c", 0.2157, 0.25, 0.0289], ["Y", "8d", 0.0975, 0.0067, 0.531], ["Ge", "4c", 0.3205, 0.25, 0.491], ["O", "4c", 0.1215, 0.25, 0.2767], ["O", "4c", 0.1214, 0.25, 0.7764], ["O", "4c", 0.3356, 0.25, 0.8132], ["O", "4c", 0.4016, 0.25, 0.3114], ["O", "8d", 0.0095, 0.5258, 0.2575], ["O", "8d", 0.2261, 0.5557, 0.8645]], "relaxed_in": "r²SCAN", "starting_structure": "a guess, made by putting other elements into another crystal's structure, and relaxing or resizing it with learned potentials", "slab": {"atoms": 156, "thickness_A": 19.8, "surface_cell": {"a": 5.44, "b": 19.54, "gamma": 90.0}}}, "ground_state": {"method": "r²SCAN", "program": "dft", "energy_above_hull_meV_per_atom": 0, "magnetic_order": "none"}, "notes_on_the_results": {"notes": ["The face's states suggest that broken Ge–O bonds are left dangling, and a face that rebonds can have a far lower energy and other band edges.", "Another cut of this face gives 1.49 J/m²."]}, "run_times": {"this_property": ["The learned potential PET-OMat, first guess at the structure, which DFT may not use (52 atoms): 17 s on 4 vCPUs (AMD EPYC).", "The learned potential PET-OMat, screening and relaxations of candidate slabs, 4 runs: from 3.4 min (at most 128 atoms, 1 face) to 15 min (at most 200 atoms, 6 faces) on 16 vCPUs (AMD EPYC), summing to 30 min.", "r²SCAN relaxation in a fixed cell, 10 runs (cell with vacuum): from 23 s (52 atoms, 9 k-points, 6 steps) to 99 s (156 atoms, 3 k-points, 8 steps) on 16 vCPUs (AMD EPYC), summing to 9.7 min.", "r²SCAN single point, 17 runs: from 13 s (52 atoms, 24 k-points) to 2.9 min (156 atoms, 8 k-points, cell with vacuum) on 16 vCPUs (AMD EPYC), summing to 15 min.", "r²SCAN single point (52 atoms, 6 k-points, cell with vacuum): 21 s on 4 vCPUs (AMD EPYC).", "r²SCAN single point with band energies, 5 runs (cell with vacuum): from 94 s (104 atoms, 12 k-points, bands at 22 k-points) to 4.8 min (156 atoms, 8 k-points, bands at 13 k-points) on 16 vCPUs (AMD EPYC), summing to 18 min.", "r²SCAN single point with band energies, 2 runs (52 atoms, 12 k-points, bands at 1 k-point): 27 to 28 s each on 4 vCPUs (AMD EPYC).", "HSE06 single point with band energies (52 atoms, 12 k-points, bands at 1 k-point): 36 s on 32 vCPUs (AMD EPYC).", "HSE06 single point, 5 runs (cell with vacuum): from 80 s (52 atoms, 6 k-points) to 3.4 min (104 atoms, 3 k-points) on 16 vCPUs (AMD EPYC), summing to 13 min.", "Together these used 23 vCPU-hours.", "These runs were for 5 cuts of its faces together."]}}